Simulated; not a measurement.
{"material": "amorphous Si₅₇B₄₃ at 2.336 g/cm³", "family": "covalent amorphous films", "design": {"base": "Si", "second": "B", "second_percent": 43, "third": null, "third_percent": 0, "fourth": null, "fourth_percent": 0, "packing": 99}, "nominal_atomic_percent": {"B": 43.0, "Si": 57.0}, "method": "One cell of this glass, which learned potentials quenched from the melt and DFT then relaxed. One cell's values scatter about the glass's. Springs hindered gas molecules from forming while it was hot, and where there is Si they also hinder any O from bonding to C or H. The density is an input. So fast a quench leaves far more dangling bonds than a real film has, and the composition may really crystallise or unmix. VASP then calculated the cells in r²SCAN+rVV10 at one k-point, without spin. A cell counts as relaxed if no force is over 0.15 eV/Å. A learned potential proposes how the ions follow a strain or a field, and directions in which it slides are pinned. That can leave one cell's modulus a fifth too high. The moduli are Voigt's averages, an upper bound. Neighbours are counted within 0.4 Å of the sum of their covalent radii but not across four-membered rings, and their means are over the atoms other than hydrogen. The mean bond length averages each kind of bond's median, and leaves out bonds to hydrogen. The formation energy is from the elements' crystals and molecules, whose runs had their own cutoff and k-meshes, with no correction. The electrons' responses are plain r²SCAN's. The spectrum is of independent electrons on a finer mesh, with the empty bands raised by HSE06's shift. The index is at 633 nm, from ε∞ in a finite field, with that spectrum's dispersion. A defect's absorption can pull a cell's index below √ε∞.", "check_against_measurements": {"summary": "Against measurements on deposited films, at their measured densities, this method's mean error, and its root-mean-square error in a change, were: Young's modulus 15% high and 31% (9 cases, and 4 with no value); index 31% high and 76% (10 cases, and 7 with no value); dielectric constant κ 4% low and 23% (13 cases, and 1 with no value). Over amorphous materials of all sorts, they were 1% high and 2% for 50 bond lengths, and 1% high and 13% for 53 coordination numbers. The index did no better than predicting no change. No formation energy or thermal conductivity was compared.", "properties": {"Young's modulus": {"bar": "missed, with an error in a change of 31%, against a bar of 22% and 143% for predicting no change", "least_change_taken_as_resolved": "37%"}, "dielectric constant κ": {"bar": "missed, with an error in a change of 23%, against a bar of 15% and 40% for predicting no change", "least_change_taken_as_resolved": "27%"}, "mean bond length": {"bar": "missed, with an error in a change of 2.7% among films, against a bar of 2% and 22% for predicting no change", "least_change_taken_as_resolved": "4%"}, "mean coordination number": {"bar": "missed, with an error in a change of 13% (15% among films), against a bar of 10% and 69% for predicting no change", "least_change_taken_as_resolved": "17%"}}, "failed": {"refractive index": "an error in a change of 76%, against a bar of 3.5% and 18% for predicting no change"}}, "atoms_in_the_cell": {"B": 42, "Si": 56}, "density_g_per_cm3": 2.336, "youngs_modulus_gpa": 142.247, "mean_coordination": 4.796, "mean_bond_length_angstrom": 2.088, "formation_energy_ev_per_atom": 0.304, "pressure_gpa": -1.88, "bulk_modulus_gpa": 93.196, "shear_modulus_gpa": 57.099, "failures": [], "structure_from_the_learned_potential": {"cubic_cell_side_angstrom": 11.294, "positions_angstrom": {"B": [[9.711, 10.289, 2.757], [6.128, 9.174, 2.395], [8.124, 11.241, 2.772], [5.438, 5.7, 4.287], [3.054, 6.762, 8.363], [3.644, 5.685, 4.12], [4.612, 2.822, 4.18], [5.764, 3.787, 1.474], [4.797, 5.205, 1.466], [9.898, 8.647, 1.944], [6.813, 10.365, 3.596], [2.561, 6.941, 4.618], [6.309, 4.986, 2.776], [1.418, 6.733, 8.302], [11.261, 5.385, 5.252], [4.712, 0.274, 10.502], [4.657, 6.214, 2.806], [5.869, 1.468, 10.384], [4.869, 2.438, 2.196], [4.376, 1.77, 9.368], [3.241, 4.941, 2.447], [6.752, 7.209, 0.27], [6.8, 9.341, 0.748], [4.536, 4.455, 5.111], [9.505, 8.74, 3.628], [2.992, 8.632, 4.023], [0.784, 6.731, 4.621], [7.109, 4.404, 9.462], [4.017, 3.667, 1.261], [6.661, 10.746, 1.869], [7.325, 7.975, 1.631], [0.345, 5.15, 3.678], [1.463, 7.985, 3.638], [4.78, 2.251, 7.697], [3.285, 2.922, 2.761], [9.104, 2.614, 4.462], [5.998, 5.16, 8.331], [6.114, 4.085, 4.408], [6.276, 3.076, 3.002], [8.539, 10.166, 4.128], [8.723, 7.536, 2.524], [3.151, 3.991, 4.107]], "Si": [[7.776, 3.647, 5.581], [3.438, 3.259, 10.569], [8.765, 2.392, 0.549], [0.666, 8.586, 8.736], [1.521, 3.965, 5.333], [6.742, 6.888, 7.564], [8.693, 10.136, 0.903], [4.329, 8.246, 2.53], [6.103, 7.222, 5.354], [9.785, 4.393, 3.922], [6.679, 3.266, 7.673], [0.521, 0.332, 10.608], [10.353, 1.261, 5.137], [8.619, 2.993, 9.206], [4.378, 8.81, 5.45], [5.679, 10.819, 5.279], [11.051, 8.467, 4.887], [9.887, 7.005, 9.638], [9.349, 4.662, 0.721], [6.674, 3.17, 11.079], [5.475, 9.651, 10.539], [9.393, 0.423, 10.601], [0.318, 4.596, 0.179], [1.343, 5.64, 1.993], [4.406, 1.434, 5.785], [4.871, 6.546, 11.285], [8.05, 1.975, 2.914], [1.881, 1.5, 2.101], [1.697, 6.122, 6.396], [0.249, 5.404, 9.27], [9.087, 10.721, 6.027], [7.478, 0.907, 9.177], [4.12, 5.347, 9.303], [3.926, 8.481, 7.701], [3.162, 11.115, 0.756], [10.624, 3.565, 8.027], [2.802, 0.472, 9.662], [4.511, 4.194, 7.151], [5.386, 0.803, 1.132], [7.075, 10.82, 7.246], [10.303, 8.958, 7.034], [2.267, 0.351, 6.242], [1.322, 9.259, 11.12], [0.129, 0.169, 3.253], [6.099, 8.969, 8.406], [7.993, 5.95, 10.54], [1.566, 10.087, 4.469], [3.608, 8.635, 0.26], [9.603, 5.035, 6.434], [8.308, 5.61, 2.624], [0.673, 2.142, 6.548], [7.426, 8.369, 3.866], [2.373, 10.159, 8.059], [9.035, 7.039, 7.477], [0.548, 8.015, 1.742], [1.262, 2.458, 0.063]]}}, "structure_relaxed_by_dft": {"cubic_cell_side_angstrom": 11.294, "positions_angstrom": {"B": [[9.74, 10.268, 2.777], [6.088, 9.159, 2.425], [8.127, 11.23, 2.772], [5.404, 5.723, 4.283], [3.069, 6.826, 8.359], [3.64, 5.707, 4.146], [4.61, 2.866, 4.188], [5.756, 3.8, 1.455], [4.755, 5.225, 1.465], [9.916, 8.64, 1.978], [6.814, 10.357, 3.615], [2.539, 6.94, 4.636], [6.265, 4.998, 2.761], [1.411, 6.777, 8.304], [11.247, 5.373, 5.259], [4.909, 0.259, 10.389], [4.603, 6.228, 2.779], [5.993, 1.487, 10.397], [4.877, 2.439, 2.098], [4.482, 1.787, 9.356], [3.217, 4.917, 2.451], [6.717, 7.321, 0.322], [6.797, 9.249, 0.756], [4.511, 4.517, 5.116], [9.504, 8.735, 3.671], [2.986, 8.638, 4.054], [0.798, 6.729, 4.635], [7.156, 4.451, 9.443], [4.026, 3.659, 1.206], [6.71, 10.707, 1.853], [7.196, 7.905, 1.789], [0.345, 5.12, 3.687], [1.444, 8.022, 3.667], [4.791, 2.276, 7.677], [3.289, 2.937, 2.747], [9.102, 2.622, 4.432], [6.018, 5.185, 8.32], [6.082, 4.093, 4.396], [6.231, 3.062, 3.033], [8.54, 10.167, 4.149], [8.724, 7.545, 2.529], [3.143, 3.989, 4.088]], "Si": [[7.783, 3.706, 5.552], [3.48, 3.283, 10.534], [8.804, 2.43, 0.648], [0.731, 8.668, 8.632], [1.524, 3.968, 5.345], [6.706, 6.905, 7.525], [8.686, 10.096, 0.952], [4.299, 8.258, 2.534], [6.06, 7.262, 5.332], [9.778, 4.369, 3.863], [6.635, 3.298, 7.637], [0.483, 0.219, 10.722], [10.364, 1.284, 5.121], [8.601, 2.991, 9.156], [4.363, 8.883, 5.472], [5.676, 10.868, 5.277], [11.047, 8.465, 4.925], [9.642, 6.456, 9.376], [9.37, 4.67, 0.813], [6.735, 3.209, 11.073], [5.5, 9.552, 10.526], [9.382, 0.433, 10.717], [0.303, 4.516, 0.171], [1.31, 5.578, 1.966], [4.402, 1.461, 5.761], [4.879, 6.606, 0.025], [8.008, 1.953, 2.927], [1.884, 1.432, 2.081], [1.679, 6.107, 6.432], [0.353, 5.349, 9.292], [9.097, 10.765, 6.026], [7.566, 0.876, 9.186], [4.124, 5.398, 9.289], [3.942, 8.56, 7.736], [3.314, 11.139, 0.767], [10.642, 3.573, 8.031], [2.949, 0.468, 9.767], [4.474, 4.227, 7.149], [5.463, 0.791, 1.092], [7.083, 10.854, 7.235], [10.285, 9.002, 7.063], [2.268, 0.389, 6.241], [1.182, 9.12, 11.023], [0.132, 0.176, 3.263], [6.146, 8.982, 8.384], [7.893, 5.953, 10.705], [1.552, 10.099, 4.511], [3.511, 8.703, 0.234], [9.59, 5.025, 6.411], [8.274, 5.621, 2.66], [0.667, 2.148, 6.548], [7.43, 8.375, 3.876], [2.398, 10.267, 8.079], [8.983, 7.073, 7.294], [0.534, 7.943, 1.749], [1.32, 2.388, 11.278]]}}, "run_times": ["melt and quenches on learned NEPs in LAMMPS, and an anneal on PET-MAD-S 1.6, 6 runs (98 to 102 atoms): 2,373 to 3,679 s each on 4 vCPUs (Intel Xeon).", "r²SCAN+rVV10 relaxation in VASP, 6 runs (98 to 102 atoms): 322 to 1,120 s each on 16 vCPUs (AMD EPYC, Intel Xeon).", "a step, with no result, 4 runs: 46 to 5,158 s each on 16 vCPUs (AMD EPYC, Intel Xeon).", "r²SCAN+rVV10 elastic constants in VASP, 6 runs (98 to 102 atoms): 464 to 851 s each on 16 vCPUs (AMD EPYC, Intel Xeon).", "HSE06 levels in VASP, 4 runs (98 to 102 atoms): 72 to 118 s each on 16 vCPUs (AMD EPYC).", "r²SCAN optical spectrum in VASP, 4 runs (98 to 102 atoms): 260 to 449 s each on 16 vCPUs (AMD EPYC)."]}